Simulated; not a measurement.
{"formula": "Sr2PbO4", "space_group": "Pbam", "property": "electronic permittivity and Born charges", "method": {"name": "HSE06 perturbation theory, with the ions held, on the structure from r²SCAN", "program": "dft", "known_error": "In our tests of HSE06 on 19 crystals without moments, the electronic permittivity was typically 2% from the measured one, and at worst 35% too low."}, "notes": ["Those differ slightly, which adds to the error of any difference between the runs, and can by itself fail a check.", "The indices and the reflectance, at normal incidence, hold well below the gap and above the vibrations, and the polarisability is by Clausius and Mossotti's relation. A single permittivity is a mean over directions, and the single index and the reflectance follow from the mean electronic permittivity. The principal indices are listed lowest first, and the birefringence is their spread.", "Tensors have x along a and y in the plane of a and b, and a Born tensor is that of the atom at its site's listed position, with a row for each direction of the field. An element's sites are numbered in the structure's order.", "The structure's stability wasn't tested in HSE06.", "The values leave out spin–orbit coupling.", "The remaining notes are on the crystal's structure and ground state.", "The gap in r²SCAN is typically 20 to 30% too narrow, by our tests."], "caution": "Some of these results are doubtful; see the notes after them.", "values": {"electronic_permittivity": 3.99, "refractive_index": 2.0, "principal_refractive_indices": [1.94, 1.988, 2.066], "birefringence": 0.125, "reflectance_below_the_gap": 0.111, "electronic_polarisability_Å3_per_formula_unit": 13.1, "electronic_permittivity_tensor": [[3.77, 0, 0], [0, 3.95, 0], [0, 0, 4.27]], "born_charges_e": [{"site": "Sr", "mean": 2.48, "tensor": [[2.82, 0.17, 0], [0.52, 2.41, 0], [0, 0, 2.21]]}, {"site": "Pb", "mean": 3.92, "tensor": [[2.96, -0.07, 0], [-0.05, 3.59, 0], [0, 0, 5.2]]}, {"site": "O1", "mean": -2.31, "tensor": [[-2.31, -0.26, 0], [-0.28, -1.98, 0], [0, 0, -2.63]]}, {"site": "O2", "mean": -2.13, "tensor": [[-1.98, 0.1, 0], [0.17, -2.23, 0], [0, 0, -2.18]]}]}, "structure": {"cell": {"a": 6.168, "b": 10.132, "c": 3.512}, "sites": [["Sr", "4g", 0.0742, 0.3191, 0], ["Pb", "2b", 0, 0, 0.5], ["O", "4g", 0.2247, 0.0508, 0], ["O", "4h", 0.1329, 0.8072, 0.5]], "relaxed_in": "r²SCAN", "starting_structure": "a measured one from the Crystallography Open Database"}, "ground_state": {"method": "r²SCAN", "program": "dft", "energy_above_hull_meV_per_atom": 0, "magnetic_order": "none"}, "notes_on_the_results": {"notes": ["The field's k-mesh was a little too coarse. So HSE06's response is corrected by two thirds of the change that r²SCAN shows from that mesh to a converged one, since HSE06's electronic permittivity changed by about that share in our tests. Uncorrected, the mean electronic permittivity is 3.97.", "The remaining notes are on the crystal's structure and ground state.", "Learned potentials relaxed some other structures of this formula and put them higher, and DFT didn't calculate them, so one may still be lower."]}, "run_times": {"this_property": ["HSE06 single point (14 atoms, 24 k-points): 11 s on 16 vCPUs (AMD EPYC).", "HSE06 DFPT permittivity and Born charges with their ground state (14 atoms, 24 k-points): 7.6 min on 16 vCPUs (AMD EPYC).", "r²SCAN DFPT permittivity and Born charges with their ground state (14 atoms, 24 k-points): 1.7 min on 4 vCPUs (AMD EPYC).", "r²SCAN DFPT permittivity and Born charges with their ground state (14 atoms, 72 k-points, further k-points of its own for the field's response): 85 s on 4 vCPUs (Intel Xeon Platinum 8259CL).", "Together these used 2.3 vCPU-hours."]}}